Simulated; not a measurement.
{"formula": "CuScSnSe3", "space_group": "P2_1/m", "property": "orbital make-up of the electronic states", "method": {"name": "r²SCAN, with Löwdin's projections of the states", "program": "our DFT code", "known_error": "In our tests on 61 crystals, our DFT code and VASP agreed within 0.05 eV on a centre and 1 point on a share nine times in ten, but another choice of orbitals often changes a share by 10 to 60% of itself, and typically moves a centre by 0.1 eV, or by 0.3 for an early metal's d and 0.7 for a metal's p."}, "notes": ["Our DFT code projects the states on free atoms' orbitals, made orthogonal by Löwdin's method, and our own script averages over energy, so counts and shares are approximate.", "A shell's centre is the mean energy of the middle 80% of its filled states, over all its element's atoms, and its marks are the means around their 10% and 90% points. Its count includes its share of the bonds, so a formally empty shell has one too.", "Energies are from the valence-band top, and states are counted down to −12 eV, or −17 for Sc 3d, Sn 5s, Sn 5p and Se 4p. A shell may have gaps between its marks, so its centre is a mean and needn't be a level. Weight in a distant band can pull a mark far out, and the centre too.", "The shares of the highest filled and the lowest empty state are means over any states that are degenerate with them. Those within 0.3 eV can differ, since a flatter band nearby can outweigh that state.", "The rest of the states lies in shells that aren't named, such as most elements' outer s, or in no orbital, as between the atoms. Most metals' empty p shells aren't projected on, so their neighbours' counts and shares take in part of that weight.", "The d shell of Sc is wide enough to take in part of the neighbours' states, so its weight in the filled states can be too high.", "These states are calculated without spin–orbit coupling, which would split Se 4p and Sn 5p.", "The remaining notes are on the crystal's structure and ground state.", "r²SCAN puts Cu's and Ag's filled d levels too high, so such a compound's gap is typically 0.6 to 1.1 eV too narrow, and can close."], "caution": "The crystal's structure or ground state is in some doubt; see the notes after the results.", "values": {"filled_shells": {"Cu 3d": {"electrons_per_atom": 9.7, "centre_eV": -2.25, "lower_mark_eV": -3.8, "upper_mark_eV": -1.0}, "Sc 3d": {"electrons_per_atom": 1.7, "centre_eV": null, "lower_mark_eV": null, "upper_mark_eV": -1.0}, "Sn 5s": {"electrons_per_atom": 1.9, "centre_eV": -6.09, "lower_mark_eV": -8.4, "upper_mark_eV": -1.5}, "Sn 5p": {"electrons_per_atom": 1.6, "centre_eV": null, "lower_mark_eV": null, "upper_mark_eV": -1.7}, "Se 4p": {"electrons_per_atom": 4.7, "centre_eV": -3.13, "lower_mark_eV": -5.4, "upper_mark_eV": -1.0}}, "shares_within_0.3_eV_of_the_valence_band_top_percent": {"Se 4p": 51, "Cu 3d": 34, "Sc 3d": 6, "Sn 5s": 4, "Sn 5p": 3, "the rest": 2}, "shares_within_0.3_eV_of_the_conduction_band_bottom_percent": {"Sc 3d": 61, "Sn 5p": 20, "Se 4p": 7, "Cu 3d": 2, "the rest": 9}, "shares_of_the_highest_filled_state_percent": {"Se 4p": 55, "Cu 3d": 32, "Sc 3d": 5, "Sn 5s": 4, "Sn 5p": 2, "the rest": 2}, "shares_of_the_lowest_empty_state_percent": {"Sc 3d": 71, "Sn 5p": 9, "Se 4p": 6, "Cu 3d": 2, "the rest": 12}}, "structure": {"cell": {"a": 8.185, "b": 3.919, "c": 8.803, "beta": 104.96}, "sites": [["Cu", "2e", 0.0794, 0.25, 0.0819], ["Sc", "2e", 0.6763, 0.25, 0.6658], ["Sn", "2e", 0.1963, 0.25, 0.7407], ["Se", "2e", 0.1046, 0.25, 0.3661], ["Se", "2e", 0.5601, 0.25, 0.3437], ["Se", "2e", 0.7626, 0.25, 0.9809]], "relaxed_in": "r²SCAN", "starting_structure": "a calculated one from the Open Quantum Materials Database"}, "ground_state": {"method": "r²SCAN", "program": "our DFT code", "energy_above_hull_meV_per_atom": 51, "magnetic_order": "none"}, "notes_on_the_results": {"notes": ["Part of Sc 3d lies far down, among the s bands, which pull its lower mark down to −9.0 eV, and can pull its centre too, which comes out at −2.93 eV, so neither is given as a value.", "Part of Sn 5p lies far down, among the s bands, which pull its lower mark down to −13.0 eV, and can pull its centre too, which comes out at −4.84 eV, so neither is given as a value.", "The remaining notes are on the crystal's structure and ground state.", "The crystal's relaxation moved far from the starting structure."]}, "run_times": {"this_property": ["Our DFT code, r²SCAN single point with density of states (12 atoms, 84 k-points, 686-point k-mesh for the density of states): 43 s on 16 vCPUs (Intel Xeon)."]}}